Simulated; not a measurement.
{"formula": "Ba3Ir4Zn2", "space_group": "C2/m", "property": "magnetic ground state among collinear orders", "method": {"name": "r²SCAN", "program": "dft", "known_error": "On metals with no moment on V to Ni or in an f shell in our tests, it told rightly whether a magnet has a net moment or is an antiferromagnet in 4 of 7, gave moments to 7 of 18 that have no magnetic order, and made weak magnets' moments several times too large. Its competing phases and elements may have used any of our builds. Put on one zero, their energies agreed within 0.13 meV per atom in nine of ten, but about one magnetic run in fifty ended in another state."}, "notes": ["The moments are spins alone, and a site's is that within a sphere whose radius is about 0.4 of its atom's shortest bond.", "A label such as Ir1 counts that element's sites, in the structure's order.", "The values with spin–orbit coupling rest on a further run, with no atom moved and the spins started along c. All the others leave it out.", "The magnetic orders were compared without spin–orbit coupling, which is strong on Ir, and can change which is lowest."], "caution": "Some of these results are doubtful; see the notes after them.", "structure": {"cell": {"a": 11.605, "b": 4.467, "c": 8.795, "beta": 106.39}, "sites": [["Ba", "2a", 0, 0, 0], ["Ba", "4i", 0.3744, 0, 0.6267], ["Ir", "4i", 0.0825, 0, 0.6286], ["Ir", "4i", 0.2347, 0, 0.9223], ["Zn", "4i", 0.3302, 0, 0.2268]], "relaxed_in": "r²SCAN", "starting_structure": "a calculated one from the Alexandria database"}, "values": {"magnetic_order": "ferromagnetic", "kind_of_order_is_decided_in_this_method": false, "net_moment_μB_per_formula_unit": 1.03, "magnetisation_T": 0.055, "site_moments_μB": {"Ir1": 0.34, "Ir2": 0.2}, "spin_polarisation_at_fermi_level_percent": -30, "with_spin_orbit": {"sizes_of_spin_moments_μB": {"Ir": 0.21}, "net_spin_moment_μB_per_formula_unit": 0.81}, "without_it_on_the_same_k_points": {"sizes_of_spin_moments_μB": {"Ir": {"from": 0.21, "to": 0.35}}, "net_spin_moment_μB_per_formula_unit": 1.07}, "list_of_orders": [{"order": "parallel spins", "energy_meV_per_magnetic_atom": 0}, {"order": "spins opposed in none of the Ir2–Ir2 pairs at 2.59 Å, none of the Ir1–Ir1 pairs at 4.47 Å, all at 5.49 Å and none at 6.96 Å", "energy_meV_per_magnetic_atom": 0.6}, {"order": "spins opposed in none of the Ir1–Ir1 pairs at 4.47 Å, all at 5.49 Å and all at 6.96 Å (0.3 μB on only half of the Ir)", "energy_meV_per_magnetic_atom": 2.4}]}, "ground_state": {"method": "r²SCAN", "program": "dft", "energy_above_hull_meV_per_atom": 60}, "notes_on_the_results": {"notes": ["By their coarse meshes of k-points, the list's energies can be several meV off.", "The polarisation is averaged over about 0.1 eV, and is negative since it favours the minority spin.", "The magnetic order is undecided, since the lowest states are too close to rank with confidence. One of them has opposed spins and no net moment, and the values are for another. DFT often gives a metal weak moments that the real one lacks, so this one's may not be real.", "This is the lowest state found from 27 collinear starts. The list's distances and energies, per Ir, are from rougher runs with fewer k-points, on the structure relaxed from parallel spins. With the full k-points, and relaxed only where that promised a gain, the best other state lies 0.2 meV per Ir higher. The list leaves out further states, from +3.6 up."]}}